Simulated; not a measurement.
{"material": "amorphous Al₀.₆Ta₀.₄O₁.₉ on monolayer WSe₂", "family": "amorphous insulators on monolayer channels", "design": {"channel": "WSe2", "host": "Al", "guest": "Ta", "share": 0.4, "nitrogen": 0}, "what": "one periodic stack of amorphous Al₀.₆Ta₀.₄O₁.₉ and monolayer WSe₂, with two interfaces", "formula": "Al26Ta18W12H8O88Se24", "method": "A stack is periodic, with one perfect trigonal prismatic sheet of 12 formula units between the two faces of a film of the insulator. The film was melted and quenched alone by the learned potential PET-MAD, with every mass set to 25 u, and four hydrogens on each face, which extra anions balance (two H₂O in an oxide). Restraints kept it within 21 Å, the anions apart, and each hydrogen on an anion near its face. That potential, with D3's dispersion, laid the sheet on the film and set the stack's height. Then r²SCAN+rVV10 relaxed its atoms for up to about eight steps at Γ, and r²SCAN at one other k-point lined up the sheet and the film's middle by the potentials at their atoms. The insulator's edges are medians over 6 cells of the glass alone, which PET-MAD quenched and r²SCAN relaxed. They are from PBE0 with 1/ε∞ of exact exchange, in one snapshot of PET-MAD's zero-point and 300 K vibrations. The sheet is cut from the 2H crystal, as r²SCAN+rVV10 relaxes that. Its edges are the free sheet's in HSE06, each moved as spin–orbit coupling moves r²SCAN's. The code is our DFT code, but for the crystal, the spin–orbit shifts and the glass's ε∞, which are VASP's.", "check_against_measurements": {"summary": "This method failed its check, against 20 barriers for holes by photoemission on MoS₂ and WS₂ of one or more layers. A change of insulator was 1.31 eV off (root mean square), where 0.5 was allowed and predicting no change gives 1.28. The values were 1.0 eV off, and the worst, one each of TiO₂ and ZnO, 2.5 eV. Three changes of channel on silica were 0.95 eV off, against 0.57. Six conduction edges by internal photoemission were from 0.4 eV too low to 1.4 eV too high. These figures are from before hydrogen was tethered to the anions in the melt. The channel's gap, which the barrier for electrons subtracts, is unchecked, as are the density, the permittivity and the bonds.", "properties": {}}, "caveats": ["The barriers rest on the dipoles of the film's faces, which the potential and the assumed amount of hydrogen set, and the standard errors leave that out. The potential feels no long-range field, and nothing keeps a film unpolarised. So a stack's barriers are for the film's middle, between faces whose own can differ by 2 eV. An insulator that is grown on a sheet may meet it quite differently, and its screening of the sheet's gap isn't included.", "A stack has a gap if r²SCAN gives it over 0.3 eV at its one k-point. The others are averaged in, and the mean is unsound if they are the majority.", "By our own rule, a cell is partly crystallised if its cations' strongest Bragg peak is over half a perfect crystal's. Glassy ones have 0.15 to 0.4 of it, and some lie between.", "The hybrid's gaps of these glasses can miss those of real films by about 2 eV either way. Silica's is 9.9 eV against a measured 8.9 (Afanas'ev and Stesmans, 2000).", "The quick quench leaves defects in some films, such as molecules of water, or silicon with under four anions."], "this_stack": {"electron_barrier_ev": 1.208, "hole_barrier_ev": 3.517, "r2scan_gap_at_one_k_point_ev": 2.151}, "mean_of_all_stacks": {"electron_barrier_ev": 0.874, "hole_barrier_ev": 3.851, "percent_with_a_gap": 100.0}, "partly_crystallised": false, "strongest_bragg_peak_of_the_cations": 0.221, "closest_pair_across_without_hydrogen": {"atoms": "Se–O", "angstrom": 2.85}, "hydrogens_on_no_anion": 0, "oxygens_with_two_or_more_hydrogens": 1, "quench_ps": 13.8, "structure_from_learned_potential": {"lattice_angstrom": [[11.424, 0.0, 0.0], [-5.712, 9.894, 0.0], [0.0, 0.0, 26.069]], "sites_fractional": [["W", 0.1693, 0.6683, 0.0755], ["Se", 0.8358, 0.3339, 0.0108], ["Se", 0.8358, 0.3328, 0.1377], ["W", 0.3352, 0.001, 0.0758], ["Se", 0.0028, 0.668, 0.0116], ["Se", 0.0019, 0.6672, 0.1389], ["W", 0.1686, 0.1673, 0.0756], ["Se", 0.8358, 0.834, 0.0119], ["Se", 0.8359, 0.8344, 0.1395], ["W", 0.3346, 0.5005, 0.076], ["Se", 0.0026, 0.1669, 0.0112], ["Se", 0.0022, 0.1681, 0.1394], ["W", 0.5016, 0.8355, 0.0762], ["Se", 0.1698, 0.5017, 0.0116], ["Se", 0.1675, 0.5004, 0.1393], ["W", 0.5013, 0.3336, 0.0754], ["Se", 0.1691, 0.0011, 0.0117], ["Se", 0.1687, 0.001, 0.1398], ["W", 0.6695, 0.6683, 0.0759], ["Se", 0.3351, 0.3344, 0.0119], ["Se", 0.3353, 0.3342, 0.1396], ["W", 0.8361, 0.0012, 0.0755], ["Se", 0.5025, 0.6696, 0.0134], ["Se", 0.502, 0.6675, 0.1399], ["W", 0.6687, 0.167, 0.0748], ["Se", 0.3358, 0.835, 0.0119], ["Se", 0.3346, 0.8345, 0.1399], ["W", 0.8356, 0.5002, 0.0749], ["Se", 0.5013, 0.1674, 0.0115], ["Se", 0.5031, 0.1682, 0.1392], ["W", 0.0028, 0.8348, 0.0756], ["Se", 0.6682, 0.5012, 0.0118], ["Se", 0.6682, 0.5005, 0.1386], ["W", 0.0023, 0.3334, 0.0747], ["Se", 0.6685, 0.9998, 0.0116], ["Se", 0.6695, 0.0019, 0.1393], ["O", 0.2576, 0.2131, 0.6415], ["Al", 0.9871, 0.4759, 0.3547], ["O", 0.1387, 0.4749, 0.5563], ["O", 0.6823, 0.9754, 0.5177], ["O", 0.8315, 0.1459, 0.3683], ["Ta", 0.7577, 0.9476, 0.3839], ["Ta", 0.0292, 0.0875, 0.7659], ["O", 0.0293, 0.5278, 0.6483], ["O", 0.7996, 0.1125, 0.2656], ["O", 0.2138, 0.5707, 0.4674], ["O", 0.0813, 0.3969, 0.3832], ["Ta", 0.3422, 0.3944, 0.6256], ["O", 0.8484, 0.8009, 0.416], ["O", 0.8552, 0.604, 0.5069], ["O", 0.4264, 0.9259, 0.7006], ["Al", 0.6047, 0.185, 0.6117], ["O", 0.2181, 0.2452, 0.7586], ["O", 0.1499, 0.7245, 0.5218], ["Ta", 0.8223, 0.5107, 0.8363], ["O", 0.5255, 0.0016, 0.6011], ["O", 0.838, 0.9214, 0.774], ["O", 0.2337, 0.8349, 0.8013], ["O", 0.6041, 0.1804, 0.2874], ["Al", 0.24, 0.2241, 0.4951], ["O", 0.5955, 0.3901, 0.2779], ["O", 0.4929, 0.2552, 0.3709], ["O", 0.3161, 0.9695, 0.4705], ["O", 0.9835, 0.8548, 0.5371], ["Al", 0.2161, 0.7672, 0.3055], ["O", 0.397, 0.4576, 0.2772], ["O", 0.1988, 0.8884, 0.2744], ["Al", 0.6648, 0.3262, 0.726], ["Ta", 0.5419, 0.5346, 0.8531], ["Al", 0.0724, 0.3755, 0.499], ["Ta", 0.8113, 0.1136, 0.5579], ["O", 0.1061, 0.2151, 0.3168], ["O", 0.9621, 0.1941, 0.7968], ["Al", 0.8194, 0.7169, 0.5416], ["O", 0.3756, 0.7703, 0.2883], ["O", 0.6219, 0.183, 0.6801], ["O", 0.957, 0.0529, 0.4006], ["O", 0.5129, 0.5548, 0.7785], ["O", 0.7104, 0.6973, 0.7067], ["Ta", 0.4041, 0.3557, 0.7572], ["Ta", 0.1639, 0.929, 0.5149], ["O", 0.7958, 0.6659, 0.6061], ["O", 0.5269, 0.5463, 0.6004], ["O", 0.8796, 0.3857, 0.8491], ["O", 0.6945, 0.6695, 0.2509], ["O", 0.7337, 0.2304, 0.7625], ["Al", 0.9016, 0.093, 0.6575], ["O", 0.6624, 0.6977, 0.5191], ["O", 0.4362, 0.6905, 0.5246], ["Al", 0.28, 0.3143, 0.3098], ["O", 0.7054, 0.4431, 0.6744], ["O", 0.4429, 0.5212, 0.4572], ["Al", 0.0734, 0.8151, 0.7905], ["O", 0.6688, 0.722, 0.839], ["Al", 0.7221, 0.1417, 0.3182], ["O", 0.8765, 0.6893, 0.3242], ["O", 0.9916, 0.9495, 0.2756], ["O", 0.9966, 0.4475, 0.7571], ["Al", 0.4807, 0.5559, 0.5289], ["O", 0.2538, 0.9482, 0.6046], ["O", 0.5614, 0.8322, 0.7462], ["O", 0.9301, 0.5656, 0.4019], ["O", 0.1777, 0.3251, 0.4649], ["Ta", 0.3665, 0.8837, 0.6299], ["O", 0.1667, 0.5069, 0.8759], ["Al", 0.0231, 0.9452, 0.4181], ["O", 0.7664, 0.0495, 0.701], ["O", 0.1276, 0.0492, 0.4679], ["O", 0.3044, 0.7201, 0.6006], ["Ta", 0.6639, 0.5713, 0.6528], ["Ta", 0.0744, 0.594, 0.7138], ["O", 0.2358, 0.1119, 0.5456], ["O", 0.5187, 0.9973, 0.7918], ["O", 0.0769, 0.8129, 0.4448], ["Al", 0.0126, 0.2176, 0.3686], ["Al", 0.8952, 0.3006, 0.793], ["Al", 0.0732, 0.4166, 0.618], ["O", 0.151, 0.9757, 0.3701], ["O", 0.381, 0.7032, 0.8272], ["O", 0.6041, 0.9675, 0.3513], ["Al", 0.601, 0.8088, 0.4983], ["O", 0.6808, 0.5007, 0.8783], ["Al", 0.2401, 0.9153, 0.4106], ["Ta", 0.2882, 0.5016, 0.4178], ["O", 0.4867, 0.2314, 0.6023], ["Ta", 0.6212, 0.0523, 0.7277], ["O", 0.962, 0.2065, 0.5179], ["O", 0.0848, 0.9716, 0.7935], ["Ta", 0.4916, 0.3847, 0.4141], ["O", 0.9573, 0.4317, 0.4833], ["O", 0.832, 0.3509, 0.3263], ["O", 0.8413, 0.466, 0.2286], ["O", 0.0119, 0.0708, 0.6965], ["O", 0.4227, 0.3548, 0.8321], ["O", 0.3305, 0.3774, 0.3755], ["O", 0.2247, 0.4457, 0.6486], ["O", 0.3355, 0.3875, 0.5501], ["Ta", 0.9966, 0.6068, 0.4755], ["Ta", 0.7924, 0.6286, 0.388], ["Al", 0.4833, 0.2276, 0.3052], ["O", 0.0272, 0.7228, 0.7313], ["O", 0.742, 0.4654, 0.7743], ["Al", 0.2587, 0.6472, 0.535], ["Ta", 0.675, 0.7686, 0.7669], ["Al", 0.4431, 0.8204, 0.3533], ["O", 0.6166, 0.5577, 0.3548], ["O", 0.0986, 0.6054, 0.3175], ["O", 0.3099, 0.1727, 0.2925], ["Al", 0.83, 0.7872, 0.2861], ["O", 0.6295, 0.8376, 0.432], ["O", 0.96, 0.6873, 0.8336], ["Al", 0.7367, 0.3639, 0.2761], ["Al", 0.3164, 0.1286, 0.6032], ["O", 0.8248, 0.9937, 0.6042], ["Al", 0.1639, 0.0033, 0.302], ["O", 0.4604, 0.4473, 0.6881], ["O", 0.3857, 0.6586, 0.3798], ["O", 0.7442, 0.2293, 0.5747], ["O", 0.3972, 0.271, 0.4665], ["O", 0.7579, 0.8565, 0.3274], ["O", 0.309, 0.8526, 0.3667], ["O", 0.4305, 0.5386, 0.9052], ["O", 0.9581, 0.2465, 0.6259], ["O", 0.2604, 0.6804, 0.7243], ["Ta", 0.3746, 0.8179, 0.7773], ["Al", 0.5708, 0.5322, 0.2855], ["O", 0.6733, 0.4832, 0.4356], ["O", 0.4931, 0.2636, 0.7453], ["H", 0.8126, 0.5262, 0.2153], ["H", 0.7479, 0.0778, 0.2347], ["H", 0.3664, 0.6853, 0.2774], ["H", 0.9755, 0.0258, 0.2769], ["H", 0.4475, 0.6134, 0.9276], ["H", 0.1871, 0.4409, 0.8895], ["H", 0.0695, 0.4626, 0.8715], ["H", 0.3005, 0.6341, 0.8457]]}, "structure_after_r2scan": {"lattice_angstrom": [[11.424, 0.0, 0.0], [-5.712, 9.894, 0.0], [0.0, 0.0, 26.069]], "sites_fractional": [["W", 0.16, 0.6754, 0.0775], ["Se", 0.8266, 0.3415, 0.0125], ["Se", 0.8269, 0.3401, 0.1403], ["W", 0.3262, 0.0082, 0.0777], ["Se", 0.9934, 0.6751, 0.0132], ["Se", 0.9927, 0.6747, 0.1413], ["W", 0.16, 0.1749, 0.0774], ["Se", 0.8265, 0.8413, 0.0133], ["Se", 0.8273, 0.8422, 0.1418], ["W", 0.3259, 0.5075, 0.078], ["Se", 0.9933, 0.1741, 0.0129], ["Se", 0.9934, 0.1752, 0.1414], ["W", 0.4923, 0.8427, 0.0782], ["Se", 0.1608, 0.5089, 0.0133], ["Se", 0.1586, 0.5075, 0.1416], ["W", 0.4925, 0.3416, 0.0773], ["Se", 0.1601, 0.0083, 0.0133], ["Se", 0.1596, 0.0085, 0.1418], ["W", 0.6608, 0.6754, 0.078], ["Se", 0.3262, 0.3417, 0.0134], ["Se", 0.3262, 0.341, 0.142], ["W", 0.8269, 0.0081, 0.0773], ["Se", 0.4937, 0.6768, 0.0155], ["Se", 0.4932, 0.675, 0.1422], ["W", 0.66, 0.1751, 0.0767], ["Se", 0.3264, 0.8421, 0.0136], ["Se", 0.3254, 0.8417, 0.1422], ["W", 0.8265, 0.5076, 0.0771], ["Se", 0.4922, 0.1749, 0.0132], ["Se", 0.4939, 0.1755, 0.1415], ["W", 0.9935, 0.842, 0.0773], ["Se", 0.6593, 0.5085, 0.0134], ["Se", 0.6597, 0.5077, 0.1411], ["W", 0.9932, 0.3409, 0.0767], ["Se", 0.6593, 0.0075, 0.0134], ["Se", 0.6603, 0.0094, 0.1412], ["O", 0.2464, 0.2042, 0.6375], ["Al", 0.9817, 0.4696, 0.351], ["O", 0.134, 0.4725, 0.5553], ["O", 0.6737, 0.962, 0.5221], ["O", 0.822, 0.1397, 0.3673], ["Ta", 0.7508, 0.9421, 0.3833], ["Ta", 0.0442, 0.0905, 0.7652], ["O", 0.0298, 0.5246, 0.6503], ["O", 0.7921, 0.1028, 0.2654], ["O", 0.2022, 0.5682, 0.4655], ["O", 0.075, 0.3912, 0.3823], ["Ta", 0.3422, 0.3861, 0.6247], ["O", 0.8412, 0.7989, 0.416], ["O", 0.8572, 0.5994, 0.4999], ["O", 0.4565, 0.9541, 0.7107], ["Al", 0.5994, 0.1719, 0.6185], ["O", 0.2334, 0.2469, 0.7568], ["O", 0.1467, 0.7246, 0.5185], ["Ta", 0.841, 0.5211, 0.8393], ["O", 0.519, 0.9894, 0.6134], ["O", 0.8537, 0.9204, 0.771], ["O", 0.248, 0.8376, 0.7995], ["O", 0.597, 0.1759, 0.2865], ["Al", 0.2402, 0.2185, 0.4971], ["O", 0.5859, 0.3846, 0.2785], ["O", 0.4792, 0.2457, 0.3691], ["O", 0.3104, 0.9632, 0.4641], ["O", 0.9794, 0.8476, 0.533], ["Al", 0.2098, 0.7592, 0.3007], ["O", 0.3908, 0.4569, 0.2779], ["O", 0.1907, 0.882, 0.2718], ["Al", 0.6882, 0.339, 0.7287], ["Ta", 0.5555, 0.5425, 0.8533], ["Al", 0.0637, 0.3648, 0.4997], ["Ta", 0.8053, 0.1032, 0.5603], ["O", 0.0978, 0.2147, 0.314], ["O", 0.9792, 0.198, 0.7964], ["Al", 0.817, 0.7067, 0.5364], ["O", 0.3698, 0.761, 0.2853], ["O", 0.6453, 0.1949, 0.6852], ["O", 0.9512, 0.0502, 0.3986], ["O", 0.5345, 0.5569, 0.7759], ["O", 0.7141, 0.7006, 0.7], ["Ta", 0.4199, 0.3591, 0.7578], ["Ta", 0.1588, 0.9188, 0.5086], ["O", 0.793, 0.6513, 0.6004], ["O", 0.5243, 0.5348, 0.5972], ["O", 0.9045, 0.4012, 0.8507], ["O", 0.691, 0.6627, 0.2509], ["O", 0.7622, 0.2468, 0.7669], ["Al", 0.9139, 0.0954, 0.6578], ["O", 0.6575, 0.6866, 0.5162], ["O", 0.4297, 0.6788, 0.5239], ["Al", 0.2716, 0.3106, 0.3082], ["O", 0.7166, 0.4496, 0.6762], ["O", 0.4366, 0.514, 0.4556], ["Al", 0.0862, 0.8186, 0.7918], ["O", 0.6822, 0.727, 0.8361], ["Al", 0.7128, 0.1338, 0.3166], ["O", 0.8737, 0.6885, 0.325], ["O", 0.9846, 0.9451, 0.2736], ["O", 0.0383, 0.4636, 0.7592], ["Al", 0.475, 0.5447, 0.5267], ["O", 0.2571, 0.9443, 0.6283], ["O", 0.5812, 0.841, 0.7453], ["O", 0.9282, 0.5582, 0.399], ["O", 0.1752, 0.3219, 0.4668], ["Ta", 0.36, 0.8648, 0.6427], ["O", 0.1818, 0.4873, 0.8642], ["Al", 0.0178, 0.9436, 0.416], ["O", 0.7857, 0.0603, 0.7031], ["O", 0.1233, 0.0478, 0.4669], ["O", 0.2986, 0.7245, 0.5974], ["Ta", 0.6658, 0.5663, 0.6498], ["Ta", 0.0898, 0.6025, 0.713], ["O", 0.2431, 0.0914, 0.5457], ["O", 0.5456, 0.9978, 0.8005], ["O", 0.0707, 0.8088, 0.4395], ["Al", 0.0029, 0.2122, 0.3659], ["Al", 0.9279, 0.3181, 0.796], ["Al", 0.0772, 0.4168, 0.6181], ["O", 0.1446, 0.9749, 0.367], ["O", 0.3808, 0.6842, 0.812], ["O", 0.5959, 0.9586, 0.3495], ["Al", 0.5952, 0.7992, 0.4982], ["O", 0.691, 0.5048, 0.8778], ["Al", 0.2328, 0.9098, 0.4045], ["Ta", 0.279, 0.4936, 0.417], ["O", 0.4823, 0.2213, 0.6093], ["Ta", 0.6482, 0.0674, 0.7344], ["O", 0.9532, 0.1963, 0.5185], ["O", 0.1014, 0.9766, 0.7936], ["Ta", 0.4852, 0.377, 0.4128], ["O", 0.9474, 0.4184, 0.4821], ["O", 0.8264, 0.3441, 0.324], ["O", 0.8324, 0.4787, 0.2318], ["O", 0.0257, 0.0733, 0.696], ["O", 0.4278, 0.3641, 0.8327], ["O", 0.3215, 0.3705, 0.3749], ["O", 0.232, 0.4488, 0.6469], ["O", 0.3304, 0.3728, 0.5487], ["Ta", 0.9983, 0.5951, 0.4708], ["Ta", 0.7879, 0.6257, 0.3879], ["Al", 0.4736, 0.2205, 0.303], ["O", 0.033, 0.7207, 0.7337], ["O", 0.7737, 0.4804, 0.7751], ["Al", 0.2554, 0.6456, 0.5341], ["Ta", 0.6886, 0.7696, 0.7636], ["Al", 0.435, 0.8109, 0.3504], ["O", 0.6128, 0.5565, 0.3549], ["O", 0.0949, 0.597, 0.3136], ["O", 0.3009, 0.1684, 0.29], ["Al", 0.8252, 0.7834, 0.2854], ["O", 0.6235, 0.8366, 0.4327], ["O", 0.9767, 0.6986, 0.8372], ["Al", 0.7285, 0.3604, 0.2756], ["Al", 0.3116, 0.1124, 0.6076], ["O", 0.8285, 0.9902, 0.6068], ["Al", 0.1568, 0.9985, 0.2984], ["O", 0.4649, 0.439, 0.6858], ["O", 0.3763, 0.6511, 0.3793], ["O", 0.7345, 0.2139, 0.5784], ["O", 0.395, 0.2657, 0.4664], ["O", 0.7516, 0.8505, 0.3269], ["O", 0.3011, 0.8446, 0.3618], ["O", 0.4495, 0.558, 0.9046], ["O", 0.9647, 0.2467, 0.6257], ["O", 0.2808, 0.7206, 0.7084], ["Ta", 0.3972, 0.8352, 0.7761], ["Al", 0.5642, 0.528, 0.2853], ["O", 0.6685, 0.472, 0.4329], ["O", 0.5178, 0.2744, 0.7506], ["H", 0.8024, 0.543, 0.2261], ["H", 0.7405, 0.0657, 0.2346], ["H", 0.3631, 0.6785, 0.2723], ["H", 0.9683, 0.0214, 0.2733], ["H", 0.475, 0.6262, 0.9314], ["H", 0.2279, 0.4685, 0.8913], ["H", 0.0956, 0.4704, 0.8777], ["H", 0.3017, 0.6176, 0.8323]]}, "definitions": "The barrier for holes is the channel's valence edge less the insulator's, and that for electrons is the insulator's conduction edge less the channel's. By our own rule, the glass's valence edge passes over one filled level for every 20 anions, which in oxides usually puts it 0.2 to 0.7 eV under the highest, and with nitrogen can put it further. Its conduction edge passes over up to as many empty levels that are spread over fewer than ten atoms.", "run_times": ["r²SCAN and HSE06 on the channel in our DFT code, 2 runs (3 to 12 atoms): 24 to 45 s each on 16 vCPUs (AMD EPYC, Intel Xeon).", "melt, quench and vibrations of the glass with PET-MAD, 6 runs (110 atoms): 2,132 to 2,252 s each on 4 vCPUs (AMD EPYC).", "r²SCAN relaxation of the glass in our DFT code, 6 runs (110 atoms): 205 to 323 s each on 16 vCPUs (AMD EPYC, Intel Xeon).", "levels of the glass in our DFT code, once with HSE06 and twice with dielectric-dependent PBE0, 6 runs (110 atoms): 183 to 778 s each on 16 vCPUs (AMD EPYC, Intel Xeon).", "melt and quench of the film with PET-MAD, 16 runs (140 atoms): 968 to 2,696 s each on 4 vCPUs (AMD EPYC, Intel Xeon).", "relaxation of the sheet on the film with PET-MAD and D3, 16 runs (176 atoms): 265 to 704 s each on 4 vCPUs (AMD EPYC, Intel Xeon).", "r²SCAN+rVV10 relaxation of the stack in our DFT code, 16 runs (176 atoms): 73 to 151 s each on 16 vCPUs (AMD EPYC, Intel Xeon)."]}